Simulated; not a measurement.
{"formula": "LiSbF6", "space_group": "R-3", "property": "large polarons", "method": {"name": "r²SCAN, by Fröhlich's model and Feynman's solution of it, from the band masses, the Born charges and the vibrations at Γ", "program": "dft", "known_error": "In our tests on six simple semiconductors and halides, the electrons' coupling lay within 20% of the value that follows from measurements in five (listed by Devreese, arXiv:cond-mat/0004497) and was half of it in CuCl (whose measured phonon we took from memory), and holes, edges of d or f bands and compounds of Pb, Bi or Po weren't tested."}, "notes": ["Spin–orbit coupling is left out. Where an edge is made of the levels of Sb, other than s levels, it can change that carrier's mass severalfold, and the other values change with the mass.", "Masses are in electron masses, at the polar phonons' energy from each band edge, and α is the Fröhlich coupling. The model leaves out short-range forces, which can trap a carrier whatever its α.", "Here k is in the reciprocal vectors of the cell that is given.", "The remaining notes are on the crystal's structure and ground state.", "The gap of a halide in r²SCAN is typically 25 to 35% too narrow, by our tests."], "caution": "The crystal's structure or ground state is in some doubt; see the notes after the results.", "values": {"electron_frohlich_coupling": 4.5, "electron_polaron_binding_meV": 273, "electron_polaron_mass_m_e": 3.1, "hole_frohlich_coupling": null, "hole_polaron_binding_meV": null, "hole_polaron_mass_m_e": null, "mean_longitudinal_polar_phonon_meV": 57}, "structure": {"cell": {"a": 5.09, "c": 13.609}, "sites": [["Li", "3a", 0, 0, 0], ["Sb", "3b", 0, 0, 0.5], ["F", "18f", 0.0113, 0.3856, 0.2471]], "relaxed_in": "r²SCAN", "starting_structure": "a calculated one from the Materials Project"}, "ground_state": {"method": "r²SCAN", "program": "dft", "energy_above_hull_meV_per_atom": 0, "magnetic_order": "none"}, "notes_on_the_results": {"notes": ["ε∞ is 2.03 and ε₀ is 4.87, and 1/ε∞ − 1/ε₀, as a mean over directions, is 0.288. The longitudinal polar modes that screen most lie between 36 and 87 meV.", "Electrons, at Γ: the conductivity mass is 1.0, and α uses ⟨√m⟩² = 1.0. Summed over the polar modes, α is 4.50, and with a mean phonon of 57 meV the length √(ħ/2mω) is 8.2 Å. The polaron is bound by 273 meV, and its mass is 3.1.", "Holes, at a point near k = (0.13, 0.04, 0.21): the conductivity mass is 17, and α uses ⟨√m⟩² = 20, over 2 bands. Summed over the polar modes, α is 19.97, and with a mean phonon of 57 meV the length √(ħ/2mω) is 1.9 Å. The polaron is bound by 2560 meV, and its mass is 60000. The bands' mixing, which is left out, would make the polaron heavier. By direction and band, the masses run from about 11 to 43 or more, so one mass stands for them only roughly. The polaron's binding and mass are unsure, since so strongly coupled a carrier may well trap itself and hop, which a large polaron's model doesn't describe. None of these numbers for the holes counts as a value, since in r²SCAN another valley at the zone-boundary point k = (0, 0.5, 1), or a flat stretch of the band, lies within 0.05 eV of their edge, and the model leaves that out.", "The remaining notes are on the crystal's structure and ground state.", "Learned potentials relaxed some other structures of this formula and put them higher, and DFT didn't calculate them, so one may still be lower."]}, "run_times": {"this_property": ["r²SCAN DFPT Γ-point phonons, permittivity and Born charges with their ground state (8 atoms, 98 k-points, further k-points of its own for the field's response): 11 s on 16 vCPUs (AMD EPYC).", "r²SCAN single point with band energies, 4 runs (8 atoms, 98 k-points): from 5 s (bands at 1 k-point) to 9 s (bands at 77 k-points) on 4 vCPUs (AMD EPYC), summing to 24 s.", "r²SCAN single point with band energies (8 atoms, 98 k-points, bands at 393 k-points): 8 s on 16 vCPUs (AMD EPYC).", "Together these used 6.7 vCPU-minutes."]}}